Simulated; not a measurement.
{"formula": "La3SbPO", "space_group": "P2_1/m", "property": "optical response and colour of a metal", "method": {"name": "r²SCAN+rVV10", "program": "dft", "known_error": "In our tests on 21 metals, its reflectance near 633 nm missed the measured one by 4 percentage points in the median, but by 19 to 28 in copper, TiN and AuAl₂, and in an earlier test by 38 in VN."}, "notes": ["The spectrum is that of independent particles, without local fields or spin–orbit coupling. The free electrons' damping isn't calculated, but taken as 0.1 eV. The transitions between bands are smeared by 0.1 eV, and their lifetimes, which would smooth peaks and dips, are left out.", "A reflectance is a flat surface's at normal incidence, and the colour is that of its mirror reflection in daylight. They and ε are means over polarisations. The film is free-standing and has that mean ε, and the sunlight is AM1.5G. The sphere is far smaller than the wavelength, and a value for a range is a mean over photon energy.", "r²SCAN+rVV10 misplaces the f levels of La, so the transitions from or to them are unreliable.", "The lowest plasmon is taken as the first energy at which ε₁ rises through zero with an ε₂ under 2, or under 5 if that zero is sharp. The strongest peak of energy loss can lie far higher. Over 8 eV ε₁ often grazes zero, so the plasmon can be many eV wide, and another zero could have counted. Its energy hasn't been tested against measurement."], "values": {"unscreened_plasma_energy_of_free_electrons_eV": 2.15, "least_unscreened_plasma_energy_over_polarisations_eV": 1.72, "polarisation_of_plasmon_and_onset": "in the direction in which the crystal conducts best", "lowest_plasmon_eV": 12.15, "interband_onset_eV": null, "reflectance_percent": {"450 nm": 30, "550 nm": 29, "633 nm": 28, "650 nm": 28}, "permittivity_at_633_nm": {"ε1": 7.7, "ε2": 5.5}, "interband_ε2": {"0.5 eV": 11, "0.75 eV": 6.3, "1 eV": 5.6, "1.25 eV": 4.0, "1.5 eV": 3.8, "2 eV": 5.5, "3 eV": 6.8, "5 eV": 6.3}, "colour_CIELAB": {"L*": 61, "a*": -1, "b*": -1, "C*": 1}, "sunlight_absorbed_by_an_opaque_piece_percent": 70, "daylight_through_a_10_nm_film_percent": 52, "width_of_hyperbolic_range_eV": 0.0, "absorption_of_a_small_sphere_in_water_um2_per_um3": {"400 to 700 nm": 11, "700 to 1350 nm": 6.9}, "mean_interband_ε2_from_800_to_2500_nm": 5.5}, "structure": {"cell": {"a": 8.975, "b": 4.281, "c": 9.293, "beta": 102.05}, "sites": [["La", "2e", 0.0726, 0.25, 0.3349], ["La", "2e", 0.3278, 0.25, 0.9798], ["La", "2e", 0.6129, 0.25, 0.352], ["Sb", "2e", 0.6738, 0.25, 0.725], ["P", "2e", 0.1566, 0.25, 0.6571], ["O", "2e", 0.5869, 0.25, 0.0912]], "relaxed_in": "r²SCAN+rVV10", "starting_structure": "a calculated one from the Alexandria database"}, "ground_state": {"method": "r²SCAN+rVV10", "program": "dft", "energy_above_hull_meV_per_atom": 45, "magnetic_order": "none"}, "notes_on_the_results": {"notes": ["The free electrons' plasma energy is 2.15 eV (2.5 nearly perpendicular to the bc plane, 2.2 along b and 1.7 at 6° from c). The plasmon is given for light polarised in the direction in which the crystal conducts best. That polarisation's ε₁ first rises through zero at 1.03 eV, but with an ε₂ of 3.9 that is too damped to count as a plasmon. With such a loss a zero counts only if its width is under a fifth of its energy, and this one's width is 0.45 eV. The lowest zero that is sharp, or has little loss, is the plasmon at 12.15 eV.", "Up to 8 eV, the mean ε₂ of the transitions between bands has local peaks of 9.2 at 3.6 eV and 6.6 at 6.6 eV. For light polarised in the direction in which the crystal conducts best, the ε₂ of the transitions between bands is already over 1 at 0.3 eV, the lowest energy that is looked at, so no onset is given. A clear window, in which it stays under 1 just above the plasmon, is looked for only where the plasmon lies under 5 eV.", "At 633 nm, depending on the polarisation, the reflectance runs from 26 to 30%, a contrast of 4 points.", "Between 0.5 and 5 eV, a small sphere of it in water absorbs with its most prominent peak at 0.83 eV, where its cross-section for each volume is 11 μm² per μm³ and ε is −3.6 + 5.0i for the polarisation that absorbs most. By 5 eV that cross-section has risen further, to 56. The sphere's plasmon needs ε₁ near −3.5 and a small ε₂.", "From 0.56 eV to 1.02 eV, ε₁ is negative for one polarisation and positive for another, and that is the widest of several such stretches. But to count as hyperbolic it has to be larger in size than ε₂ in both, and no such range is 0.05 eV wide. Within that stretch it comes nearest at 0.86 eV, where ε is −2.8 + 5.1i at 23° from a and 3.4 + 5.8i at 11° from c."]}, "run_times": {"this_property": ["r²SCAN+rVV10 single point with independent-particle optics (12 atoms, 180 k-points, 227 bands, k·p interpolation between the k-points): 64 s on 16 vCPUs (AMD EPYC)."]}}